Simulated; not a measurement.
{"formula": "Y3RhAl3Sn2", "space_group": "P-62m", "property": "Mössbauer parameters", "of": {"nucleus": "119Sn"}, "method": {"name": "r²SCAN", "program": "dft", "known_error": "In our tests its isomer shifts missed 27 measured ones by 0.12 mm/s on average, and its splittings were typically a quarter off, and too large for tin(II)."}, "notes": ["The parameters are for atoms at rest. Velocities are for the γ ray of 23.87 keV. The splitting has the sign of eQVzz, for the excited level's tabulated quadrupole moment Q of −132 mb (Stone, IAEA, INDC(NDS)-0833, 2021).", "The isomer shift is against CaSnO₃ or SnO₂, from the density at the nucleus by a straight line that is fitted to the measured shifts of 27 sites. How well it ranks similar crystals hasn't been tested.", "Spin–orbit coupling is left out, which can move the gradients at and beside Sn. In our tests it moved some heavy elements' by next to nothing, and Bi's in Bi₂Se₃ by over half."], "values": {"sites": {"Sn": {"isomer_shift_mm_per_s": 1.76, "quadrupole_splitting_mm_per_s": 1.23, "Vzz_1e21_V_per_m2": -14.9, "asymmetry": 0, "Vzz_axis": "along c"}}}, "structure": {"cell": {"a": 7.219, "c": 4.342}, "sites": [["Y", "3f", 0.3965, 0, 0], ["Rh", "1a", 0, 0, 0], ["Al", "3g", 0.7808, 0, 0.5], ["Sn", "2d", "1/3", "2/3", 0.5]], "relaxed_in": "r²SCAN", "starting_structure": "a calculated one from the Alexandria database"}, "ground_state": {"method": "r²SCAN", "program": "dft", "energy_above_hull_meV_per_atom": 54, "magnetic_order": "none"}, "notes_on_the_results": {"notes": ["By Löwdin's projections, Sn's valence shell holds 1.24 s and 3.11 p electrons, of which the p orbital along the axis of Vzz holds 1.17 electrons, and the two across it 0.97 each on average. These counts move charge from anions to cations, so they compare only between sites with like neighbours, and to about 0.03 electron. In our tests an imbalance of under 0.2 electron followed the gradient poorly. In a few test crystals an s electron was worth about +3.6 mm/s of shift, and a p electron −0.4."]}, "run_times": {"this_property": ["r²SCAN single point with electric field gradients (9 atoms, 2,736 k-points): 18 s on 16 vCPUs (AMD EPYC).", "r²SCAN single point with electric field gradients (9 atoms, 1,215 k-points): 42 s on 4 vCPUs (Intel Xeon).", "r²SCAN single point (9 atoms, 588 k-points): 39 s on 4 vCPUs (Intel Xeon).", "Together these used 10 vCPU-minutes."]}}